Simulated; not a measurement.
{"material": "amorphous Ge₁₁Se₈₁S₈", "family": "infrared chalcogenide glasses", "design": {"base": "Se", "second": "Ge", "second_percent": 11, "third": "S", "third_percent": 8, "fourth": null, "fourth_percent": 0}, "nominal_atomic_percent": {"Ge": 11.0, "S": 8.0, "Se": 81.0}, "method": "One cell of this glass, which learned potentials quenched from the melt and DFT then relaxed. One cell's values scatter about the glass's. The melts were cooled under a load, which was chosen to bring six trial glasses near their measured densities. So fast a quench leaves more disorder than a real glass has, and the composition may really crystallise or unmix. VASP then calculated the cells in r²SCAN+rVV10 at one k-point, without spin. A cell counts as relaxed if no force is over 0.15 eV/Å. A learned potential proposes how the ions follow a strain or a field, and directions in which it slides are pinned. That can leave one cell's modulus a fifth too high. The moduli are Voigt's averages, an upper bound. Neighbours are counted within 0.4 Å of the sum of their covalent radii but not across four-membered rings, and their means are over the atoms. The mean bond length averages each kind of bond's median. The formation energy is from the elements' crystals and molecules, whose runs had their own cutoff and k-meshes, with no correction. The electrons' responses are plain r²SCAN's. The spectrum is of independent electrons on a finer mesh, with the empty bands raised by HSE06's shift. Tauc's line is fitted where α is 100,000 to 400,000 per cm. The index is at 1550 nm, from that spectrum alone. The index leaves out the defects' absorption, below the Tauc gap or under 0.25 eV in r²SCAN. A nearly gapless cell's index can be a fifth from the others'.", "check_against_measurements": {"summary": "Against measurements on chalcogenide films and glasses, this method's mean error, and its root-mean-square error in a change, were: density 3% low and 4% (32 cases, and 1 with no value); Young's modulus 14% low and 20% (32 cases); index 7% high and 11% (18 cases); dielectric constant κ 4% high and 24% (8 cases, and 2 with no value); Tauc gap 22% low and 29% (27 cases). Over amorphous materials of all sorts, they were 1% high and 2% for 50 bond lengths, and 1% high and 13% for 53 coordination numbers. Between like materials the Tauc gap did no better than predicting no change. There were too few cases to judge dielectric constant κ. No formation energy or thermal conductivity was compared.", "properties": {"density": {"bar": "met", "least_change_taken_as_resolved": "10%"}, "Young's modulus": {"bar": "missed, with an error in a change of 20%, against a bar of 13% and 44% for predicting no change", "least_change_taken_as_resolved": "22%"}, "refractive index": {"bar": "missed, with an error in a change of 11%, against a bar of 3.5% and 22% for predicting no change", "least_change_taken_as_resolved": "13%"}, "mean bond length": {"bar": "missed, with an error in a change of 2.7% among films, against a bar of 2% and 22% for predicting no change", "least_change_taken_as_resolved": "4%"}, "mean coordination number": {"bar": "missed, with an error in a change of 13% (15% among films), against a bar of 10% and 69% for predicting no change", "least_change_taken_as_resolved": "17%"}}, "failed": {"Tauc gap, between like materials": "an error in a change of 29%, against a bar of 9% and 24% for predicting no change"}}, "atoms_in_the_cell": {"Ge": 11, "S": 8, "Se": 81}, "density_g_per_cm3": 4.074, "youngs_modulus_gpa": 13.615, "mean_coordination": 2.22, "mean_bond_length_angstrom": 2.348, "formation_energy_ev_per_atom": -0.017, "refractive_index": 2.519, "tauc_gap_ev": 1.617, "bulk_modulus_gpa": 10.307, "shear_modulus_gpa": 5.319, "hse06_gap_between_levels_at_gamma_ev": 1.884, "failures": ["It gave no response to a field. Its Born charges missed their sum rule by over 0.1 e an atom, as a stalled run's can, and it is left out."], "structure_from_the_learned_potential": {"cubic_cell_side_angstrom": 14.485, "positions_angstrom": {"Ge": [[4.204, 14.205, 5.861], [13.116, 11.952, 5.602], [13.507, 12.732, 8.993], [12.046, 0.786, 0.312], [14.291, 5.325, 3.315], [14.123, 6.82, 6.622], [5.523, 0.359, 13.663], [2.227, 14.379, 8.58], [1.939, 11.888, 11.022], [11.858, 13.124, 3.213], [6.543, 5.058, 6.055]], "S": [[11.994, 11.005, 3.91], [3.521, 12.904, 7.563], [12.473, 13.844, 10.613], [3.325, 0.896, 13.919], [2.322, 14.073, 10.785], [0.397, 11.111, 9.596], [3.46, 4.469, 12.521], [12.986, 14.075, 4.887]], "Se": [[4.577, 10.073, 6.501], [4.835, 9.518, 4.149], [11.51, 5.656, 9.813], [9.813, 4.198, 10.562], [10.638, 2.134, 9.783], [5.962, 12.75, 12.632], [11.917, 11.619, 7.628], [9.43, 3.887, 5.03], [12.034, 4.275, 1.085], [10.22, 12.633, 13.025], [1.72, 7.381, 5.568], [2.619, 8.449, 10.941], [7.234, 12.656, 8.36], [6.03, 13.162, 4.774], [1.364, 5.307, 12.076], [12.453, 6.587, 11.742], [13.129, 13.391, 1.242], [12.266, 7.628, 5.395], [8.747, 12.206, 1.688], [7.632, 14.346, 9.892], [6.568, 9.546, 0.042], [2.837, 1.412, 2.853], [9.153, 5.104, 1.747], [9.61, 13.861, 3.135], [12.257, 10.546, 0.034], [10.632, 9.486, 13.169], [8.073, 10.056, 10.082], [8.218, 10.26, 2.94], [12.937, 2.955, 12.052], [11.392, 2.253, 2.088], [8.19, 8.173, 11.519], [0.722, 10.892, 5.818], [9.947, 8.7, 2.492], [2.65, 14.194, 1.11], [14.422, 4.389, 1.178], [6.35, 6.44, 2.601], [6.262, 2.105, 12.202], [7.948, 9.128, 7.948], [9.438, 1.479, 7.867], [7.993, 5.013, 7.956], [1.263, 11.813, 13.33], [6.46, 5.891, 9.54], [0.955, 7.416, 3.364], [4.045, 5.773, 14.109], [3.972, 6.739, 2.834], [6.187, 3.057, 0.984], [2.818, 2.093, 7.879], [3.285, 4.791, 1.727], [4.567, 4.666, 8.947], [13.349, 8.843, 1.199], [14.282, 2.514, 10.229], [4.242, 5.326, 6.698], [11.909, 8.847, 11.321], [0.469, 8.179, 14.1], [7.196, 3.12, 4.811], [0.647, 3.768, 4.933], [4.941, 1.717, 6.917], [6.159, 8.116, 12.652], [8.1, 3.98, 14.468], [5.737, 1.352, 10.059], [13.978, 1.548, 13.649], [7.832, 13.572, 6.243], [10.58, 12.675, 10.716], [3.788, 10.482, 10.551], [2.159, 9.821, 14.191], [5.682, 8.474, 7.728], [10.01, 0.425, 13.606], [13.942, 4.425, 6.843], [2.188, 0.064, 4.617], [6.63, 0.755, 1.243], [0.948, 4.618, 9.946], [1.972, 7.565, 8.9], [7.189, 6.928, 4.708], [9.46, 7.283, 0.7], [14.096, 8.018, 8.627], [10.602, 2.038, 5.887], [5.1, 11.33, 14.342], [0.019, 14.471, 7.747], [11.988, 5.892, 3.787], [1.27, 10.748, 3.503], [3.53, 11.342, 3.485]]}}, "structure_relaxed_by_dft": {"cubic_cell_side_angstrom": 14.482, "positions_angstrom": {"Ge": [[4.231, 14.25, 5.909], [13.199, 11.954, 5.585], [13.529, 12.771, 8.991], [12.166, 0.74, 0.234], [14.299, 5.446, 3.135], [14.265, 6.737, 6.531], [5.747, 0.328, 13.755], [2.24, 14.411, 8.6], [1.934, 11.927, 11.076], [11.968, 13.003, 3.105], [6.405, 5.21, 6.232]], "S": [[12.178, 10.911, 3.872], [3.525, 12.917, 7.599], [12.442, 13.915, 10.567], [3.53, 0.852, 13.904], [2.257, 14.123, 10.814], [0.373, 11.111, 9.668], [2.853, 4.0, 12.442], [13.082, 14.044, 4.744]], "Se": [[4.566, 10.031, 6.404], [4.83, 9.562, 4.034], [11.039, 5.763, 9.923], [9.518, 4.21, 10.889], [10.32, 2.177, 10.08], [6.066, 12.647, 12.795], [11.947, 11.673, 7.595], [9.384, 3.997, 5.208], [12.088, 4.205, 0.918], [10.28, 12.705, 13.021], [1.844, 7.242, 5.379], [2.889, 8.442, 10.644], [7.109, 12.687, 8.313], [6.078, 13.2, 4.836], [1.202, 5.389, 11.67], [12.291, 6.642, 11.698], [13.062, 13.173, 1.019], [12.38, 7.58, 5.367], [8.85, 12.047, 1.63], [7.453, 14.169, 10.025], [6.504, 9.501, 0.226], [3.074, 1.517, 2.898], [9.132, 4.928, 1.633], [9.696, 13.681, 3.089], [12.566, 10.028, 0.357], [10.695, 9.537, 13.476], [7.955, 10.248, 10.212], [8.23, 10.173, 2.959], [12.938, 3.058, 12.093], [11.683, 2.198, 2.069], [8.181, 8.42, 11.697], [0.809, 10.881, 5.837], [9.894, 8.523, 2.659], [2.844, 14.278, 1.179], [14.458, 4.511, 0.965], [6.287, 6.333, 2.637], [6.671, 1.974, 12.262], [7.979, 9.212, 8.117], [9.163, 1.591, 8.105], [7.911, 5.204, 8.088], [1.312, 11.843, 13.39], [6.431, 6.068, 9.713], [0.833, 7.603, 3.27], [4.124, 5.22, 13.649], [3.931, 6.867, 2.394], [5.998, 2.826, 1.561], [2.852, 2.14, 7.944], [3.246, 4.887, 1.416], [4.591, 4.702, 9.267], [13.568, 7.921, 0.568], [13.814, 2.582, 10.031], [4.145, 5.391, 7.044], [11.752, 8.927, 11.474], [0.764, 8.143, 13.392], [7.131, 3.303, 4.984], [0.731, 3.813, 4.629], [4.989, 1.72, 7.038], [6.109, 8.179, 12.766], [7.423, 4.088, 0.192], [5.691, 1.346, 10.238], [14.072, 1.516, 13.524], [7.797, 13.839, 6.301], [10.574, 12.709, 10.692], [3.852, 10.612, 10.598], [2.252, 9.802, 14.104], [5.737, 8.521, 7.706], [10.068, 0.503, 13.59], [14.005, 4.342, 6.585], [2.258, 0.186, 4.612], [6.786, 0.609, 1.383], [0.857, 4.513, 9.615], [2.132, 8.115, 8.466], [6.755, 7.116, 4.783], [9.558, 7.121, 0.788], [14.199, 8.019, 8.511], [10.412, 2.107, 6.185], [5.122, 11.374, 0.111], [0.055, 14.47, 7.691], [12.013, 5.851, 3.758], [1.35, 10.808, 3.538], [3.597, 11.479, 3.455]]}}, "run_times": ["melt and quench on a learned NEP in LAMMPS, and an anneal on PET-MAD-S 1.6, 6 runs (100 atoms): 996 to 1,367 s each on 4 vCPUs (AMD EPYC).", "r²SCAN+rVV10 relaxation in VASP, 6 runs (100 atoms): 640 to 2,615 s each on 16 vCPUs (AMD EPYC, Intel Xeon).", "r²SCAN response to a field in VASP, 4 runs (100 atoms): 1,544 to 3,006 s each on 16 vCPUs (AMD EPYC, Intel Xeon).", "r²SCAN+rVV10 elastic constants in VASP, 6 runs (100 atoms): 796 to 1,632 s each on 16 vCPUs (AMD EPYC, Intel Xeon).", "HSE06 levels in VASP, 4 runs (100 atoms): 184 to 284 s each on 16 vCPUs (AMD EPYC, Intel Xeon).", "r²SCAN optical spectrum in VASP, 4 runs (100 atoms): 645 to 1,592 s each on 16 vCPUs (AMD EPYC, Intel Xeon).", "r²SCAN+rVV10 force constants in VASP, 3 runs (100 atoms): 587 to 847 s each on 16 vCPUs (AMD EPYC, Intel Xeon)."]}